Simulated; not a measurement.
{"formula": "BaScOsO6", "space_group": "P312", "property": "plasma frequency and Fermi velocity", "method": {"name": "r²SCAN", "program": "The DFT code and BoltzTraP2 26.3.1", "known_error": "In our tests on 28 metals, its plasma frequencies missed the measured ones by 13% in the median and were mostly too high, most of all in the magnets Fe and FeSn, at 1.7 and 2.6 times the measured."}, "notes": ["BoltzTraP2 interpolated the bands from 465 irreducible k-points. The sums over the Fermi surface are at 300 K, without spin–orbit coupling. The plasma frequency is Drude's, unscreened. All electrons are taken to have one mean free path λ, which isn't calculated. Correlations that make electrons heavier are left out.", "These are the figures of the magnetic order that is given, and can change much with that order.", "The remaining notes are on the crystal's structure and ground state.", "Without a U, r²SCAN can turn an insulating oxide or halide with moments into a metal.", "The magnetic orders were compared without spin–orbit coupling, which is strong on Os, and can change which is lowest.", "r²SCAN can give a metal moments that are too large, or that the real one lacks, and can choose the wrong order."], "caution": "The crystal's structure or ground state is in some doubt; see the notes after the results.", "values": {"plasma_frequency_eV": 0.57, "rms_fermi_velocity_1e5_m_per_s": 0.79, "resistivity_times_mean_free_path_1e-16_ohm_m2": 126, "lowest_plasma_frequency_eV": 0.51, "highest_plasma_frequency_eV": 0.68, "resistivity_times_mean_free_path_along_best_axis_1e-16_ohm_m2": 90.0, "resistivity_times_mean_free_path_along_worst_axis_1e-16_ohm_m2": 157, "spin_polarisation_of_current_percent": 100}, "structure": {"cell": {"a": 5.348, "c": 5.632}, "sites": [["Ba", "1a", 0, 0, 0], ["Sc", "1d", "1/3", "2/3", 0.5], ["Os", "1f", "2/3", "1/3", 0.5], ["O", "6l", 0.3997, 0.028, 0.6924]], "relaxed_in": "r²SCAN", "starting_structure": "a calculated one from the Alexandria database"}, "ground_state": {"method": "r²SCAN", "program": "dft", "energy_above_hull_meV_per_atom": 53, "magnetic_order": "ferromagnetic", "kind_of_order_is_decided_in_this_method": false}, "notes_on_the_results": {"notes": ["The plasma frequency is 0.51 eV in the ab plane and 0.68 along c, with a root mean square of 0.57.", "The resistivity times λ is 157 × 10⁻¹⁶ Ω m² in the ab plane and 90.0 along c, with a harmonic mean of 126.", "The mean plasma frequency is 0.57 eV for the majority spin and 0.00 eV for the minority spin, which add in squares. In these sums the two spins have 0.31 and 0.00 states per eV and atom. With one relaxation time, the current's spin polarisation is 100%, in favour of the majority spin.", "The remaining notes are on the crystal's structure and ground state.", "The magnetic order is undecided, since the lowest states are too close to rank with confidence.", "The Os ions lie on a symmetry axis and, by a rough count from the net moment, may have their d level partly filled. Uniform strains that split it led to no clearly lower state, but no run started from a Jahn–Teller distortion that alternates from ion to ion. So r²SCAN could have missed a gap that needs such a distortion, or an order of the orbitals or charges."]}, "run_times": {"this_property": ["r²SCAN single point with band energies, 5 runs (9 atoms, 768 k-points, spin-polarised): from 29 s (bands at 81 k-points) to 69 s (bands at 320 k-points) on 16 vCPUs (Intel Xeon), summing to 3.6 min.", "BoltzTraP2, band interpolation and Boltzmann transport, 3 runs (9 atoms, 4 bands): from 3 s (81 irreducible k-points) to 4 s (465 irreducible k-points) on 4 vCPUs (Intel Xeon), summing to 10 s.", "Together these used 59 vCPU-minutes."]}}